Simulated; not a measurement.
{"formula": "K2TbErTe4", "space_group": "P2/m", "property": "relaxed structure and formation energy", "method": {"name": "r²SCAN+rVV10", "program": "our DFT code"}, "notes": ["A learned potential took the relaxation's first steps, and DFT finished it. No distortion of lower symmetry was looked for, except any that an order of spins or orbitals brings, so the crystal may be unstable against one.", "The values with spin–orbit coupling rest on a further run, with no atom moved. All the others leave it out. In our tests on six compounds, our DFT code and VASP differed by 0.01 eV per atom on average in the coupling's effect on the formation energy.", "The hull is built from a list of measured and predicted phases of these elements, in the same method. Most of those were relaxed by a learned potential and then loosely by DFT, which in a few left the potential's cell as it was.", "A label such as K1 counts that element's sites, in the structure's order.", "The formation energy is relative to bcc K, hcp Tb (taken without spin, though weak 5d moments would lower that metal by about 20 meV per atom in r²SCAN with 4f frozen), hcp Er (taken without spin, though weak 5d moments would lower that metal by about 20 meV per atom in r²SCAN with 4f frozen) and trigonal Te.", "Our list of phases has no other structure of this formula, so none was compared.", "Tb and Er are calculated as trivalent, with their 4f electrons held in the core, so those moments and levels are left out. Their PAW files are pslibrary's, regenerated with an added f projector that was set by agreement with VASP.", "Holding 4f in the core leaves false steps in formation energy from one lanthanide to the next. The energy above the hull mostly cancels these steps. A frozen 4f shell overstates the lanthanides' contraction. In our r²SCAN tests against measured cells, insulators' volumes were typically 2% too large with Pr or Nd and 1 to 2% too small with Dy to Tm, against 0.5% too large with Y, La or Lu.", "The gap in r²SCAN+rVV10 is typically 20 to 30% too narrow, by our tests.", "With spin–orbit coupling a gap in r²SCAN+rVV10 is usually too narrow, so it needn't be nearer the real one than the gap without.", "Its values with spin–orbit coupling are our DFT code's without it, plus the changes that VASP finds in r²SCAN, since our DFT code can't add it with our PAW files that hold 4f electrons in the core."], "structure": {"cell": {"a": 7.7, "b": 4.444, "c": 8.496, "beta": 107.6}, "sites": [["K", "1a", 0, 0, 0], ["K", "1e", 0.5, 0.5, 0], ["Tb", "1f", 0, 0.5, 0.5], ["Er", "1g", 0.5, 0, 0.5], ["Te", "2m", 0.2401, 0, 0.7117], ["Te", "2n", 0.2658, 0.5, 0.2898]], "relaxed_in": "r²SCAN+rVV10", "before_relaxation": {"source": "a calculated one from the Alexandria database", "space_group": "P2/m", "cell": {"a": 7.774, "b": 4.489, "c": 8.638, "beta": 107.45}, "sites": [["K", "1a", 0, 0, 0], ["K", "1e", 0.5, 0.5, 0], ["Tb", "1f", 0, 0.5, 0.5], ["Er", "1g", 0.5, 0, 0.5], ["Te", "2m", 0.2387, 0, 0.7087], ["Te", "2n", 0.2668, 0.5, 0.2925]]}}, "values": {"formation_energy_eV_per_atom": -1.65, "energy_above_hull_meV_per_atom": 0, "band_gap_eV": 1.55, "gap_is_direct": true, "least_direct_gap_eV": 1.55, "density_g_per_cm3": 5.48, "volume_Å3_per_atom": 34.64, "magnetic_order_without_4f_moments": "none", "formation_energy_with_spin_orbit_eV_per_atom": -1.636, "band_gap_with_spin_orbit_eV": 1.24, "least_direct_gap_with_spin_orbit_eV": 1.24, "dimensions_of_bonding": 3, "is_polar": false, "nearest_neighbours_Å": {"Er–Te": 3.07, "Tb–Te": 3.09, "K–Te": 3.46}, "neighbours": {"K1": "6 Te (4 at 3.48 and 2 at 3.49 Å) [KTe₆ octahedron, angles 79 to 101°]", "K2": "6 Te at 3.46 Å [KTe₆ octahedron, angles 79 to 101°]", "Tb": "6 Te (4 at 3.09 and 2 at 3.10 Å) [TbTe₆ octahedron]", "Er": "6 Te at 3.07 Å [ErTe₆ octahedron]", "Te1": "1 Er at 3.07 Å, 2 Tb at 3.09 Å and 3 K (2 at 3.46 and 1 at 3.49 Å)", "Te2": "2 Er at 3.07 Å, 1 Tb at 3.10 Å and 3 K (1 at 3.46 and 2 at 3.48 Å)"}, "lowest_mixture_of_other_formulas": [{"formula": "KErTe2", "space_group": "R-3m", "share_of_atoms": 0.5, "formation_energy_eV_per_atom": -1.638, "structure_is_from": "the Materials Project"}, {"formula": "KTbTe2", "space_group": "R-3m", "share_of_atoms": 0.5, "formation_energy_eV_per_atom": -1.663, "structure_is_by_analogy": true}], "energy_above_that_mixture_meV_per_atom": 0}, "notes_on_the_results": {"notes": ["Through its 6 Te, Tb shares edges with 2 Tb and 4 Er. Through its 6 Te, Er shares edges with 4 Tb and 2 Er. That count leaves out K.", "No moments survive from a start with parallel spins.", "The band gap is direct, at Γ. The conduction bands are as low at the zone-boundary point k = (0.5, 0.5, −0.5), to within 0.01 eV. Here k is in the reciprocal axes of the conventional cell.", "In VASP's r²SCAN, the gap with spin–orbit coupling is 1.28 eV, against 1.59 eV without it. Its band edges weren't searched for again with spin–orbit coupling, so its gap with that may be too wide."], "on_the_method": {"known_error": "On compounds with a large volume per atom in our tests, it missed measured formation enthalpies by 0.06 eV per atom and volumes by 1.7% on average. Its competing phases and elements may have used any of our builds. Put on one zero, their energies agreed within 0.13 meV per atom in nine of ten, but about one magnetic run in fifty ended in another state."}}, "run_times": {"relaxation_and_ground_state": ["The learned potential PET-OMat, first guess at the structure, which DFT may not use (8 atoms): 8 s on 4 vCPUs (AMD EPYC).", "Our DFT code, r²SCAN+rVV10 single point, 2 runs (8 atoms): 16 s (32 k-points, spin-polarised) and 36 s (140 k-points) on 4 vCPUs (Intel Xeon).", "Our DFT code, r²SCAN+rVV10 relaxation (8 atoms, 32 k-points, 5 steps): 18 s on 4 vCPUs (Intel Xeon).", "Our DFT code, r²SCAN+rVV10 single point with band energies (8 atoms, 32 k-points, bands at 96 k-points): 11 s on 16 vCPUs (Intel Xeon).", "Our DFT code, r²SCAN+rVV10 single point with band energies (8 atoms, 32 k-points, bands at 21 k-points): 17 s on 4 vCPUs (Intel Xeon)."]}}